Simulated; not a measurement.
{"series": "About 3 foreign atoms per nm² between two crystals of W(110)", "what_changes": "their element", "about": "These values are gathered from the members' own records, and the series may have further members that aren't given here. A pair of members is compared in the methods that have both. The methods disagree on it if two put it in opposite orders, each by more than any stated margin, and it's otherwise too close to tell if one is within that margin. Signs are counted likewise. A percentage is null where the mean size is within the margin. Agreement between methods doesn't show that they're right.", "quantities": [{"quantity": "the specific resistance at 300 K, in fΩ m²", "methods_and_checks": ["Landauer transmission at zero bias between perfect leads, by plane-wave DFT, with every method on one structure. The value is 1/G − (1/G₁ + 1/G₂)/2, where G₁ and G₂ are the ballistic conductances of the two leads alone. A join with foreign atoms is in the lowest form that was found with the conductors' faces free to rearrange, and not as a process would leave it. Leads of one conductor are aligned or twinned, so their clean join has no ordinary grain boundary and little or no resistance, whereas two conductors' has its own. Its values can differ twofold between nearly tied forms, or between repeats. This method missed its lab check. On sharp joins of 27 pairs of elemental metals, the main method differed from the resistances measured in cold, mostly sputtered multilayers by a factor of 1.8 on average, with 16 too high, and several off by over threefold. A magnet counted by a quarter of the sum of its two spins' resistances. Without the 4 pairs that mix most in those samples the mean factor was 1.6. Where two pairs' measurements differ by over 75%, it ordered them rightly 83% of the time. Through a layer of h-BN it was many orders of magnitude under the one measurement, whose transferred sheet may not have been in clean contact. We found no usable measurement for a conducting liner, a residue or a compound's join."], "members": [{"member": "B", "note": "It has 3.5 per nm². From the bottom up, the repeat's layers of atoms around the B are 8 W / 8 W / 1 B / 7 W + 1 B / 8 W, with 2.2, 1.6, 0.7 and 2.2 Å between their mean heights. Those foreign atoms have 1 bond to each other. The plane there that the fewest bonds between the leads' atoms cross has 89% as many as in the lower crystal, counting a bond as fading from 2.83 to 3.16 Å. Other forms, in r²SCAN: 0.431 (0.02 J/m² higher).", "r²SCAN": 0.476, "PBEsol": 0.417, "LAK": 0.548, "PBEsol+SOC": 0.534}, {"member": "C", "note": "It has 3.5 per nm². From the bottom up, the repeat's layers of atoms around the C are 8 W / 8 W / 2 C / 8 W / 8 W, with 2.3, 1.2, 1.2 and 2.3 Å between their mean heights. The plane there that the fewest bonds between the leads' atoms cross has 90% as many as in the lower crystal, counting a bond as fading from 2.83 to 3.16 Å. Other forms, in r²SCAN: 0.574 (0.04 J/m² higher) and 0.685 (0.07 J/m² higher).", "r²SCAN": 0.597, "PBEsol": 0.554, "LAK": 0.619, "PBEsol+SOC": 0.684}, {"member": "Cl", "note": "It has 3.5 per nm². From the bottom up, the repeat's layers of atoms around the Cl are 8 W / 6 W + 2 Cl / 8 W, with 2.3 and 2.3 Å between their mean heights. The plane there that the fewest bonds between the leads' atoms cross has 74% as many as in the lower crystal, counting a bond as fading from 2.83 to 3.16 Å. Other forms, in r²SCAN: 0.924 (0.05 J/m² higher) and 0.894 (0.07 J/m² higher).", "r²SCAN": 0.896, "PBEsol": 0.814, "LAK": 0.987, "PBEsol+SOC": 0.999}, {"member": "F", "note": "It has 3.5 per nm². From the bottom up, the repeat's layers of atoms around the F are 8 W / 8 W / 1 F / 7 W / 1 F / 8 W / 8 W, with 2.2, 1.5, 0.8, 0.8, 1.5 and 2.2 Å between their mean heights. The plane there that the fewest bonds between the leads' atoms cross has 89% as many as in the lower crystal, counting a bond as fading from 2.83 to 3.16 Å. Other forms, in r²SCAN: 0.677 (0.00 J/m² higher) and 0.802 (0.08 J/m² higher).", "r²SCAN": 0.707, "PBEsol": 0.638, "LAK": 0.828, "PBEsol+SOC": 0.802}, {"member": "H", "note": "It has 3.5 per nm². From the bottom up, the repeat's layers of atoms around the H are 8 W / 8 W / 1 H / 8 W / 1 H / 8 W / 8 W, with 2.2, 0.6, 1.7, 0.6, 1.7 and 2.2 Å between their mean heights. The plane there that the fewest bonds between the leads' atoms cross has 100% as many as in the lower crystal, counting a bond as fading from 2.83 to 3.16 Å. Other forms, in r²SCAN: 0.196 (0.01 J/m² higher) and 0.196 (0.01 J/m² higher).", "r²SCAN": 0.193, "PBEsol": 0.18, "LAK": 0.202, "PBEsol+SOC": 0.225}, {"member": "N", "note": "It has 3.5 per nm². From the bottom up, the repeat's layers of atoms around the N are 8 W / 8 W / 1 N / 7 W / 1 N / 8 W / 8 W, with 2.2, 1.3, 1.0, 1.0, 1.3 and 2.2 Å between their mean heights. The plane there that the fewest bonds between the leads' atoms cross has 97% as many as in the lower crystal, counting a bond as fading from 2.83 to 3.16 Å. Other forms, in r²SCAN: 0.584 (0.05 J/m² higher).", "r²SCAN": 0.693, "PBEsol": 0.62, "LAK": 0.78, "PBEsol+SOC": 0.797}, {"member": "O", "note": "It has 3.5 per nm². From the bottom up, the repeat's layers of atoms around the O are 8 W / 8 W / 1 O / 7 W / 1 O / 8 W / 8 W, with 2.2, 1.3, 0.9, 0.9, 1.3 and 2.2 Å between their mean heights. The plane there that the fewest bonds between the leads' atoms cross has 93% as many as in the lower crystal, counting a bond as fading from 2.83 to 3.16 Å. Other forms, in r²SCAN: 0.504 (0.06 J/m² higher).", "r²SCAN": 0.577, "PBEsol": 0.526, "LAK": 0.629, "PBEsol+SOC": 0.673}, {"member": "S", "note": "It has 3.5 per nm². From the bottom up, the repeat's layers of atoms around the S are 8 W / 8 W / 1 S / 7 W / 1 S / 8 W / 8 W, with 2.2, 1.5, 0.8, 0.8, 1.5 and 2.2 Å between their mean heights. Those foreign atoms have 1 bond to each other. The plane there that the fewest bonds between the leads' atoms cross has 84% as many as in the lower crystal, counting a bond as fading from 2.83 to 3.16 Å. Other forms, in r²SCAN: 0.603 (0.04 J/m² higher).", "r²SCAN": 0.602, "PBEsol": 0.553, "LAK": 0.649, "PBEsol+SOC": 0.707}, {"member": "Si", "note": "It has 3.5 per nm². From the bottom up, the repeat's layers of atoms around the Si are 8 W / 7 W + 1 Si / 7 W + 1 Si / 8 W, with 2.2, 2.2 and 2.2 Å between their mean heights. The plane there that the fewest bonds between the leads' atoms cross has 78% as many as in the lower crystal, counting a bond as fading from 2.83 to 3.16 Å."}]}, {"quantity": "the least work of separation that was found, with the foreign atoms free to take either face, in J/m²", "methods_and_checks": ["Plane-wave DFT, at 0 K, with the other methods as single points. A join with foreign atoms is in the lowest form that was found with the conductors' faces free to rearrange, and not as a process would leave it. Leads of one conductor are aligned or twinned, so their clean join has no ordinary grain boundary and little or no resistance, whereas two conductors' has its own. Its values can differ twofold between nearly tied forms, or between repeats. The work of separation is the least that was found for a cut at the join, with the foreign atoms free to take any place on either face, so a fast crack may need more. The leads' atoms only relax after each such move, though that can rebuild a face. None comes from or goes to the bulk on parting, so the faces keep any vacancies of the join. Works of adhesion missed our lab check, on 12 similar pairs, nearly all with Cu. Clean cells at 0 K differed from the measurements, most of which were made hot, by 99% of their size on average (10 too high)."], "members": [{"member": "B", "note": "It has 3.5 per nm². From the bottom up, the repeat's layers of atoms around the B are 8 W / 8 W / 1 B / 7 W + 1 B / 8 W, with 2.2, 1.6, 0.7 and 2.2 Å between their mean heights. Those foreign atoms have 1 bond to each other. The plane there that the fewest bonds between the leads' atoms cross has 89% as many as in the lower crystal, counting a bond as fading from 2.83 to 3.16 Å.", "r²SCAN": 6.37, "PBEsol": 6.52, "RPBE": 5.59}, {"member": "C", "note": "It has 3.5 per nm². From the bottom up, the repeat's layers of atoms around the C are 8 W / 8 W / 2 C / 8 W / 8 W, with 2.3, 1.2, 1.2 and 2.3 Å between their mean heights. The plane there that the fewest bonds between the leads' atoms cross has 90% as many as in the lower crystal, counting a bond as fading from 2.83 to 3.16 Å.", "r²SCAN": 6.05, "PBEsol": 6.27, "RPBE": 5.29}, {"member": "Cl", "note": "It has 3.5 per nm². From the bottom up, the repeat's layers of atoms around the Cl are 8 W / 6 W + 2 Cl / 8 W, with 2.3 and 2.3 Å between their mean heights. The plane there that the fewest bonds between the leads' atoms cross has 74% as many as in the lower crystal, counting a bond as fading from 2.83 to 3.16 Å.", "r²SCAN": 3.77, "PBEsol": 4.17, "RPBE": 3.07}, {"member": "F", "note": "It has 3.5 per nm². From the bottom up, the repeat's layers of atoms around the F are 8 W / 8 W / 1 F / 7 W / 1 F / 8 W / 8 W, with 2.2, 1.5, 0.8, 0.8, 1.5 and 2.2 Å between their mean heights. The plane there that the fewest bonds between the leads' atoms cross has 89% as many as in the lower crystal, counting a bond as fading from 2.83 to 3.16 Å. On parting, 1 W of the leads moved by over 1 Å (up to 2.9), and the work includes whatever that rebuilding gains.", "r²SCAN": 4.67, "PBEsol": 4.8, "RPBE": 3.82}, {"member": "H", "note": "It has 3.5 per nm². From the bottom up, the repeat's layers of atoms around the H are 8 W / 8 W / 1 H / 8 W / 1 H / 8 W / 8 W, with 2.2, 0.6, 1.7, 0.6, 1.7 and 2.2 Å between their mean heights. The plane there that the fewest bonds between the leads' atoms cross has 100% as many as in the lower crystal, counting a bond as fading from 2.83 to 3.16 Å.", "r²SCAN": 6.1, "PBEsol": 6.21, "RPBE": 5.29}, {"member": "N", "note": "It has 3.5 per nm². From the bottom up, the repeat's layers of atoms around the N are 8 W / 8 W / 1 N / 7 W / 1 N / 8 W / 8 W, with 2.2, 1.3, 1.0, 1.0, 1.3 and 2.2 Å between their mean heights. The plane there that the fewest bonds between the leads' atoms cross has 97% as many as in the lower crystal, counting a bond as fading from 2.83 to 3.16 Å.", "r²SCAN": 5.67, "PBEsol": 5.9, "RPBE": 4.85}, {"member": "O", "note": "It has 3.5 per nm². From the bottom up, the repeat's layers of atoms around the O are 8 W / 8 W / 1 O / 7 W / 1 O / 8 W / 8 W, with 2.2, 1.3, 0.9, 0.9, 1.3 and 2.2 Å between their mean heights. The plane there that the fewest bonds between the leads' atoms cross has 93% as many as in the lower crystal, counting a bond as fading from 2.83 to 3.16 Å. On parting, 1 W of the leads moved by over 1 Å (up to 2.7), and the work includes whatever that rebuilding gains.", "r²SCAN": 5.27, "PBEsol": 5.45, "RPBE": 4.43}, {"member": "S", "note": "It has 3.5 per nm². From the bottom up, the repeat's layers of atoms around the S are 8 W / 8 W / 1 S / 7 W / 1 S / 8 W / 8 W, with 2.2, 1.5, 0.8, 0.8, 1.5 and 2.2 Å between their mean heights. Those foreign atoms have 1 bond to each other. The plane there that the fewest bonds between the leads' atoms cross has 84% as many as in the lower crystal, counting a bond as fading from 2.83 to 3.16 Å.", "r²SCAN": 4.59, "PBEsol": 4.96, "RPBE": 3.88}, {"member": "Si", "note": "It has 3.5 per nm². From the bottom up, the repeat's layers of atoms around the Si are 8 W / 7 W + 1 Si / 7 W + 1 Si / 8 W, with 2.2, 2.2 and 2.2 Å between their mean heights. The plane there that the fewest bonds between the leads' atoms cross has 78% as many as in the lower crystal, counting a bond as fading from 2.83 to 3.16 Å. On parting, 2 W of the leads moved by over 1 Å (up to 2.7), and the work includes whatever that rebuilding gains.", "r²SCAN": 6.07, "PBEsol": 6.21, "RPBE": 5.28}], "agreement": {"margin": 0.05, "all methods": {"on_each_member's_sign": {"agree": 9, "disagree": 0}, "on_each_pair's_order": {"agree": 32, "disagree": 1, "too_close_to_tell": 3}}, "PBEsol against r²SCAN": {"on_each_member's_sign": {"agree": 9, "disagree": 0}, "on_each_pair's_order": {"agree": 32, "disagree": 1, "too_close_to_tell": 3}, "mean_difference": 0.214, "mean_absolute_difference_as_percent_of_the_mean_size": 4.0, "mean_absolute_difference_in_changes_between_members_as_percent_of_their_mean_size": 11.5}, "RPBE against r²SCAN": {"on_each_member's_sign": {"agree": 9, "disagree": 0}, "on_each_pair's_order": {"agree": 32, "disagree": 1, "too_close_to_tell": 3}, "mean_difference": -0.784, "mean_absolute_difference_as_percent_of_the_mean_size": 14.5, "mean_absolute_difference_in_changes_between_members_as_percent_of_their_mean_size": 6.2}}}]}